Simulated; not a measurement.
{"formula": "Hf(HPO3)2", "space_group": "P-3m1", "property": "refractive index and optical absorption", "method": {"name": "r²SCAN+rVV10 by independent particles, moved to HSE06's gap, without excitons, local fields, phonons or spin–orbit coupling", "program": "dft", "known_error": "In our tests on 54 crystals with direct gaps over 1.2 eV, it missed the refractive index measured below the gap by 3% on average, while Abbe numbers were about a quarter too high, and absorption near the edge was often only half the measured."}, "notes": ["Local fields would lower the index and the absorption most for light polarised perpendicular to its layers. In our tests on four layered semiconductors, that index less the one within the layers was 0.2 to 0.6 too high, so a large birefringence may be half the real one, and a small one many times too small or of the wrong sign.", "The onsets share the error of HSE06's gap. In our tests on 19 crystals other than halides to which it gave over 6 eV, HSE06 missed the measured gap, mostly an edge of absorption, by 0.65 eV on average, and was usually too narrow.", "The remaining notes are on the crystal's structure and ground state.", "The gap in r²SCAN+rVV10 is typically 20 to 30% too narrow, by our tests."], "structure": {"cell": {"a": 5.433, "c": 5.253}, "sites": [["Hf", "1a", 0, 0, 0], ["H", "2d", "1/3", "2/3", 0.4258], ["P", "2d", "1/3", "2/3", 0.6913], ["O", "6i", 0.1787, 0.8213, 0.7759]], "relaxed_in": "r²SCAN+rVV10", "starting_structure": "a calculated one, made by putting other elements into a structure from the Materials Project or the Crystallography Open Database and relaxing it with the learned potential PET-OMat"}, "values": {"refractive_index_at_long_wavelengths": 1.68, "electronic_permittivity": 2.84, "refractive_index_at_589_nm": 1.7, "refractive_index_at_589_nm_by_polarisation": {"across c": 1.72, "along c": 1.66}, "birefringence_at_long_wavelengths": 0.058, "birefringence_at_589_nm": 0.06, "abbe_number": 57, "onset_of_direct_absorption_at_1_per_μm_eV": 7.32, "onset_above_band_gap_eV": 0.62, "onset_of_direct_absorption_at_10_per_μm_eV": 7.59, "direct_absorption_at_589_nm_per_μm": 0, "efficiency_of_an_ideal_solar_cell_0.5_μm_thick_by_direct_absorption_percent": 0.0}, "ground_state": {"method": "r²SCAN+rVV10", "program": "dft", "energy_above_hull_meV_per_atom": 0, "magnetic_order": "none"}, "notes_on_the_results": {"notes": ["Every transition is moved up by 1.23 eV, which makes the least direct gap 6.71 eV, as in HSE06. That is also its band gap.", "The transition across r²SCAN+rVV10's least direct gap, at Γ, is forbidden or nearly so: its Kane energy 2|p|²/m is under 0.01 eV. The first transition at that point whose mean Kane energy is 1 eV or more lies 0.97 eV higher.", "Direct absorption that is under 1 per μm, but can still matter in a thick piece, begins at the least direct gap of 6.71 eV.", "Some polarisation reaches 1 per μm at 7.30 eV, and at 7.52 eV all of them do, a spread of 0.21 eV. By axis, it is first reached at 7.30 eV across c and 7.52 eV along c.", "Up to 14 eV, the mean ε₂, smoothed by 0.1 eV, has peaks of 2.9 at 7.8 eV, 4.5 at 8.4 eV, 3.1 at 10.7 eV and 2.7 at 12.1 eV."]}, "run_times": {"this_property": ["HSE06 single point with band energies (11 atoms, 48 k-points, bands at 1 k-point): 5 s on 16 vCPUs (AMD EPYC 9R45).", "r²SCAN+rVV10 single point with independent-particle optics (11 atoms, 150 k-points, 73 bands, k·p interpolation between the k-points): 25 s on 4 vCPUs (AMD EPYC).", "r²SCAN+rVV10 single point with independent-particle optics (11 atoms, 150 k-points, 1 k-point for the optics, 26 empty bands): 11 s on 4 vCPUs (AMD EPYC).", "Together these used 3.7 vCPU-minutes."]}}